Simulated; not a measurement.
{"formula": "CaPdAlSi2", "space_group": "I-4m2", "property": "optical response and colour of a metal", "method": {"name": "r²SCAN", "program": "dft", "known_error": "In our tests on 21 metals, its reflectance near 633 nm missed the measured one by 4 percentage points in the median, but by 19 to 28 in copper, TiN and AuAl₂, and in an earlier test by 38 in VN."}, "notes": ["The spectrum is that of independent particles, without local fields or spin–orbit coupling. The free electrons' damping isn't calculated, but taken as 0.1 eV. The transitions between bands are smeared by 0.1 eV, and their lifetimes, which would smooth peaks and dips, are left out.", "A reflectance is a flat surface's at normal incidence, and the colour is that of its mirror reflection in daylight. They and ε are means over polarisations. The film is free-standing and has that mean ε, and the sunlight is AM1.5G. The sphere is far smaller than the wavelength, and a value for a range is a mean over photon energy. The dip is the lowest clear local minimum from 390 to 750 nm, and its place is only rough.", "The lowest plasmon is taken as the first energy at which ε₁ rises through zero with an ε₂ under 2, or under 5 if that zero is sharp. The strongest peak of energy loss can lie far higher. Over 8 eV ε₁ often grazes zero, so the plasmon can be many eV wide, and another zero could have counted. Its energy hasn't been tested against measurement."], "structure": {"cell": {"a": 4.085, "c": 10.517}, "sites": [["Ca", "2a", 0, 0, 0], ["Pd", "2c", 0, 0.5, 0.25], ["Al", "2d", 0, 0.5, 0.75], ["Si", "4e", 0, 0, 0.3882]], "relaxed_in": "r²SCAN", "starting_structure": "a calculated one from the Alexandria database"}, "values": {"unscreened_plasma_energy_of_free_electrons_eV": 4.57, "least_unscreened_plasma_energy_over_polarisations_eV": 4.01, "polarisation_of_plasmon_and_onset": "across c", "lowest_plasmon_eV": 16.05, "interband_onset_eV": null, "reflectance_percent": {"450 nm": 47, "550 nm": 43, "633 nm": 45, "650 nm": 45}, "permittivity_at_633_nm": {"ε1": 5.6, "ε2": 18}, "dip_in_reflectance": {"wavelength_nm": 740, "reflectance_percent": 40}, "interband_ε2": {"0.5 eV": 7.1, "0.75 eV": 8.7, "1 eV": 11, "1.25 eV": 16, "1.5 eV": 14, "2 eV": 16, "3 eV": 17, "5 eV": 7.7}, "colour_CIELAB": {"L*": 72, "a*": 2, "b*": -4, "C*": 4}, "sunlight_absorbed_by_an_opaque_piece_percent": 51, "daylight_through_a_10_nm_film_percent": 29, "width_of_hyperbolic_range_eV": 0.0, "absorption_of_a_small_sphere_in_water_um2_per_um3": {"400 to 700 nm": 12, "700 to 1350 nm": 7.6}, "mean_interband_ε2_from_800_to_2500_nm": 12}, "ground_state": {"method": "r²SCAN", "program": "dft", "energy_above_hull_meV_per_atom": 0, "magnetic_order": "none"}, "notes_on_the_results": {"notes": ["The free electrons' plasma energy is 4.57 eV (4.8 across c and 4.0 along c). The plasmon is given for light polarised across c, where the crystal conducts best. That polarisation's ε₁ first rises through zero at 1.49 eV, but with an ε₂ of 11 that is too damped to count as a plasmon. The lowest zero that is sharp, or has little loss, is the plasmon at 16.05 eV.", "Up to 8 eV, the mean ε₂ of the transitions between bands has local peaks of 16 at 1.3 eV, 18 at 1.9 eV and 18 at 3.2 eV. For light polarised across c, the ε₂ of the transitions between bands is already over 1 at 0.3 eV, the lowest energy that is looked at, so no onset is given. A clear window, in which it stays under 1 just above the plasmon, is looked for only where the plasmon lies under 5 eV.", "At 633 nm, by axis, ε is 5.1 + 12i across c and 6.6 + 30i along c. Depending on the polarisation, it reflects 39% across c and 57% along c, a contrast of 18 points.", "Between 0.5 and 5 eV, a small sphere of it in water absorbs with its most prominent peak at 1.56 eV, where its cross-section for each volume is 10 μm² per μm³ and ε is 1.4 + 10i for the polarisation that absorbs most. By 5 eV that cross-section has risen further, to 65. The sphere's plasmon needs ε₁ near −3.5 and a small ε₂.", "From 0.76 eV to 1.48 eV, ε₁ is negative for one polarisation and positive for another, and that is the widest of several such stretches. But to count as hyperbolic it has to be larger in size than ε₂ in both, and no such range is 0.05 eV wide. Within that stretch it comes nearest at 0.82 eV, where ε is −14 + 16i across c and 5.1 + 5.7i along c."]}, "run_times": {"this_property": ["r²SCAN single point with independent-particle optics (5 atoms, 800 k-points, 37 empty bands): 4.3 min on 4 vCPUs (AMD EPYC)."]}}